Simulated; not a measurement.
{"formula": "La2CoGa6", "space_group": "Fm-3m", "property": "relaxed structure and formation energy", "method": {"name": "r²SCAN", "program": "dft", "known_error": "On magnetic metals in our tests, it missed measured formation enthalpies by 0.08 eV per atom and volumes by 2% on average. Its competing phases and elements may have used any of our builds. Put on one zero, their energies agreed within 0.13 meV per atom in nine of ten, but about one magnetic run in fifty ended in another state."}, "notes": ["A learned potential took the relaxation's first steps, and DFT finished it. No distortion of lower symmetry was looked for, except any that an order of spins or orbitals brings, so the crystal may be unstable against one.", "The hull is built from a list of measured and predicted phases of these elements, in the same method. Most of those were relaxed by a learned potential and then loosely by DFT, which in a few left the potential's cell as it was.", "In our tests the cohesive energies of 22 transition metals missed by 0.4 eV per atom on average, and a compound carries its elements' errors in proportion.", "The states at the Fermi level are averaged over about 0.1 eV.", "The formation energy is relative to double hcp La, ferromagnetic fcc Co (lower in r²SCAN than its usual form) and α-Ga.", "Our list of phases has no other structure of this formula, so none was compared.", "r²SCAN puts the magnetic metals Cr, Fe and Co too low in energy beside many of their compounds, so one that has been made can seem unstable, most of all where that element is among its competing phases. In our tests, the formation energies of CoSb, Co₂P, Zr₂Co, HfCo₂, FeGe, FeSi and Cr₃Si lay about 0.1 to 0.2 eV per atom above measured ones, but those of Pt's alloys with Cr or Fe (CrPt₃, FePt, FePt₃ and Fe₃Pt) lay about as far below."], "caution": "Some of these results are doubtful; see the notes after them.", "values": {"formation_energy_eV_per_atom": -0.554, "energy_above_hull_meV_per_atom": 69, "cohesive_energy_eV_per_atom": 3.85, "band_gap_eV": 0.0, "states_at_fermi_level_per_eV_per_atom": 0.34, "unenhanced_sommerfeld_coefficient_mJ_per_K2_per_mol_of_atoms": 0.8, "density_g_per_cm3": 7.15, "volume_Å3_per_atom": 19.47, "magnetic_order": "antiferromagnetic", "kind_of_order_is_decided_in_this_method": false, "net_moment_μB_per_formula_unit": 0.0, "dimensions_of_bonding": 3, "is_polar": false, "nearest_neighbours_Å": {"Co–Ga": 2.49, "La–Ga": 3.15}, "neighbours": {"La": "12 Ga at 3.15 Å [cuboctahedron]", "Co": "6 Ga at 2.49 Å [octahedron]", "Ga": "1 Co at 2.49 Å, 4 Ga at 2.76 Å and 4 La at 3.15 Å"}, "shortest_distances_of_other_pairs_Å": {"La–Co": 3.85}, "lowest_mixture_of_other_formulas": [{"formula": "La3Ga8", "space_group": "Immm", "share_of_atoms": 0.611, "formation_energy_eV_per_atom": -0.727, "structure_is_from": "Alexandria"}, {"formula": "CoGa", "space_group": "Pm-3m", "share_of_atoms": 0.222, "formation_energy_eV_per_atom": -0.189, "structure_is_from": "the Materials Project"}, {"formula": "LaGa2", "space_group": "P6/mmm", "share_of_atoms": 0.167, "formation_energy_eV_per_atom": -0.819, "structure_is_from": "the Materials Project"}], "energy_above_that_mixture_meV_per_atom": 69}, "structure": {"cell": {"a": 8.884}, "sites": [["La", "8c", 0.25, 0.25, 0.25], ["Co", "4a", 0, 0, 0], ["Ga", "24e", 0.2802, 0, 0]], "relaxed_in": "r²SCAN", "before_relaxation": {"source": "a calculated one from the Alexandria database", "space_group": "Fm-3m", "cell": {"a": 8.927}, "sites": [["La", "8c", 0.25, 0.25, 0.25], ["Co", "4a", 0, 0, 0], ["Ga", "24e", 0.278, 0, 0]]}}, "notes_on_the_results": {"notes": ["The relaxed crystal is itself among the listed phases, one from Alexandria.", "The magnetic order is undecided, since the lowest states are too close to rank with confidence. Only some starts reach its moments, and DFT often gives such a metal moments that the real one lacks, so this one's may not be real."]}, "run_times": {"relaxation_and_ground_state": ["The learned potential PET-OMat, first guess at the structure, which DFT may not use (9 atoms): 9 s on 4 vCPUs (Intel Xeon).", "r²SCAN single point, 9 runs: from 7 s (9 atoms, 6×6×6 k-mesh, light settings) to 26 s (18 atoms, 108 k-points, spin-polarised, light settings) on 4 vCPUs (AMD EPYC), summing to 1.8 min.", "r²SCAN single point, 3 runs (spin-polarised): from 8 s (18 atoms, 108 k-points, light settings) to 35 s (36 atoms, 64 k-points, light settings) on 16 vCPUs (AMD EPYC), summing to 62 s.", "r²SCAN relaxation, 4 runs (9 atoms, 6×6×6 k-mesh, spin-polarised): from 9 s (2 steps) to 14 s (5 steps) on 16 vCPUs (AMD EPYC), summing to 47 s.", "r²SCAN single point with band energies (18 atoms, 256 k-points, bands at 72 k-points, spin-polarised): 43 s on 16 vCPUs (AMD EPYC).", "Together these used 48 vCPU-minutes."]}}